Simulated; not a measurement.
{"formula": "Sc2Rh3Si", "space_group": "P6_3/mmc", "property": "relaxed structure and formation energy", "method": {"name": "r²SCAN", "program": "dft", "known_error": "On alloys and other crystals with few anions or none in our tests, it missed measured formation enthalpies by 0.05 eV per atom and volumes by 1.5% on average. Its competing phases and elements may have used any of our builds. Put on one zero, their energies agreed within 0.13 meV per atom in nine of ten, but about one magnetic run in fifty ended in another state."}, "notes": ["A learned potential took the relaxation's first steps, and DFT finished it. No distortion of lower symmetry was looked for, except any that an order of spins or orbitals brings, so the crystal may be unstable against one.", "The hull is built from a list of measured and predicted phases of these elements, in the same method. Most of those were relaxed by a learned potential and then loosely by DFT, which in a few left the potential's cell as it was.", "In our tests the cohesive energies of 22 transition metals missed by 0.4 eV per atom on average, and a compound carries its elements' errors in proportion.", "The states at the Fermi level are averaged over about 0.1 eV.", "The formation energy is relative to hcp Sc (ferromagnetic in r²SCAN, unlike the real metal; the moments lower that metal by about 40 meV per Sc atom), fcc Rh and diamond Si.", "Our list of phases has no other structure of this formula, so none was compared."], "values": {"formation_energy_eV_per_atom": -1.023, "energy_above_hull_meV_per_atom": 50, "cohesive_energy_eV_per_atom": 5.86, "band_gap_eV": 0.0, "states_at_fermi_level_per_eV_per_atom": 0.5, "unenhanced_sommerfeld_coefficient_mJ_per_K2_per_mol_of_atoms": 1.19, "density_g_per_cm3": 7.55, "volume_Å3_per_atom": 15.64, "magnetic_order": "none", "dimensions_of_bonding": 3, "is_polar": false, "nearest_neighbours_Å": {"Rh–Si": 2.45, "Sc–Rh": 2.78}, "neighbours": {"Sc": "9 Rh (3 at 2.78 and 6 at 3.05 Å), 4 Sc (1 at 2.87 and 3 at 3.22 Å) and 3 Si at 3.13 Å", "Rh": "2 Si at 2.45 Å, 4 Rh (2 at 2.66 and 2 at 2.72 Å) and 6 Sc (2 at 2.78 and 4 at 3.05 Å) [icosahedron]", "Si": "6 Rh at 2.45 Å and 6 Sc at 3.13 Å [icosahedron]"}, "shortest_distances_of_other_pairs_Å": {"Si–Si": 3.75}, "lowest_mixture_of_other_formulas": [{"formula": "ScRh", "space_group": "Pm-3m", "share_of_atoms": 0.444, "formation_energy_eV_per_atom": -1.075, "structure_is_from": "the Materials Project"}, {"formula": "ScRh4Si2", "space_group": "Pnma", "share_of_atoms": 0.389, "formation_energy_eV_per_atom": -1.029, "structure_is_from": "OQMD"}, {"formula": "ScRhSi", "space_group": "Pnma", "share_of_atoms": 0.167, "formation_energy_eV_per_atom": -1.174, "structure_is_from": "the Materials Project"}], "energy_above_that_mixture_meV_per_atom": 50}, "structure": {"cell": {"a": 5.375, "c": 7.502}, "sites": [["Sc", "4f", "1/3", "2/3", 0.0584], ["Rh", "6h", 0.8314, 0.6628, 0.25], ["Si", "2a", 0, 0, 0]], "relaxed_in": "r²SCAN", "before_relaxation": {"source": "a calculated one from the Alexandria database", "space_group": "P6_3/mmc", "cell": {"a": 5.408, "c": 7.56}, "sites": [["Sc", "4f", "1/3", "2/3", 0.0588], ["Rh", "6h", 0.8312, 0.6624, 0.25], ["Si", "2a", 0, 0, 0]]}}, "notes_on_the_results": {"notes": ["The relaxed crystal is itself among the listed phases, one built by analogy with a form of Sc₂Co₃Si.", "No lower state came from starting with parallel spins."]}, "run_times": {"relaxation_and_ground_state": ["The learned potential PET-MAD, first guess at the structure, which DFT may not use (12 atoms): 14 s on 4 vCPUs (AMD EPYC).", "r²SCAN single point, 5 runs (12 atoms): from 7 s (75 k-points, spin-polarised) to 17 s (567 k-points) on 4 vCPUs (AMD EPYC), summing to 62 s.", "r²SCAN relaxation (12 atoms, 245 k-points, 4 steps): 8 s on 16 vCPUs (AMD EPYC).", "r²SCAN single point with band energies (12 atoms, 384 k-points, bands at 109 k-points): 10 s on 16 vCPUs (AMD EPYC).", "Together these used 9.9 vCPU-minutes."]}}